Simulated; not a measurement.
{"formula": "CaLaON", "space_group": "P4/mmm", "property": "orbital make-up of the electronic states", "method": {"name": "r²SCAN, with Löwdin's projections of the states", "program": "our DFT code", "known_error": "In our tests on 61 crystals, our DFT code and VASP agreed within 0.05 eV on a centre and 1 point on a share nine times in ten, but another choice of orbitals often changes a share by 10 to 60% of itself, and typically moves a centre by 0.1 eV, or by 0.3 for an early metal's d and 0.7 for a metal's p."}, "notes": ["Our DFT code projects the states on free atoms' orbitals, made orthogonal by Löwdin's method, and our own script averages over energy, so counts and shares are approximate.", "A shell's centre is the mean energy of the middle 80% of its filled states, over all its element's atoms, and its marks are the means around their 10% and 90% points. Its count includes its share of the bonds, so a formally empty shell has one too.", "What a shell has below the lowest energy that is counted, as in the 2s bands of N, O and F, is left out, so its count can be short.", "Energies are from the valence-band top, and states are counted down to −12 eV. A shell may have gaps between its marks, so its centre is a mean and needn't be a level. Weight in a distant band can pull a mark far out, and the centre too.", "The shares of the highest filled and the lowest empty state are means over any states that are degenerate with them. Those within 0.3 eV can differ, since a flatter band nearby can outweigh that state.", "The rest of the states lies in shells that aren't named, such as most elements' outer s, or in no orbital, as between the atoms. Most metals' empty p shells aren't projected on, so their neighbours' counts and shares take in part of that weight.", "The empty d shell of Ca is projected on for the shares, and not for the counts.", "The d shells of Ca and La are wide enough to take in part of the neighbours' states, so their weight in the filled states can be too high.", "The f shell of La is empty in the free atom, so its count is mixed in from other states, and its weight in the filled states depends much on the projection."], "caution": "The crystal's structure or ground state is in some doubt; see the notes after the results.", "structure": {"cell": {"a": 3.636, "c": 5.03}, "sites": [["Ca", "1a", 0, 0, 0], ["La", "1d", 0.5, 0.5, 0.5], ["O", "1c", 0.5, 0.5, 0], ["N", "1b", 0, 0, 0.5]], "relaxed_in": "r²SCAN", "starting_structure": "a calculated one from the Open Quantum Materials Database"}, "values": {"filled_shells": {"La 5d": {"electrons_per_atom": 1.5, "centre_eV": -2.61, "lower_mark_eV": -5.5, "upper_mark_eV": -1.1}, "La 4f": {"electrons_per_atom": 0.2, "centre_eV": -1.93, "lower_mark_eV": -4.9, "upper_mark_eV": -0.7}, "O 2p": {"electrons_per_atom": 5.1, "centre_eV": -3.61, "lower_mark_eV": -4.3, "upper_mark_eV": -2.7}, "N 2p": {"electrons_per_atom": 4.2, "centre_eV": -1.66, "lower_mark_eV": -2.4, "upper_mark_eV": -0.6}}, "shares_within_0.3_eV_of_the_valence_band_top_percent": {"N 2p": 78, "Ca 3d": 5, "La 4f": 3, "La 5d": 3, "the rest": 10}, "shares_within_0.3_eV_of_the_conduction_band_bottom_percent": {"La 5d": 71, "Ca 3d": 22, "N 2p": 3, "La 4f": 2, "the rest": 1}, "shares_of_the_highest_filled_state_percent": {"N 2p": 86, "La 4f": 5, "the rest": 10}, "shares_of_the_lowest_empty_state_percent": {"La 5d": 76, "Ca 3d": 24}}, "ground_state": {"method": "r²SCAN", "program": "our DFT code", "energy_above_hull_meV_per_atom": 71, "magnetic_order": "none"}, "notes_on_the_results": {"notes": ["The remaining notes are on the crystal's structure and ground state.", "The crystal's relaxation moved far from the starting structure.", "The crystal's relaxation began in space group Pmma with 8 atoms in the primitive cell, and ended within 0.03 Å of the higher symmetry of space group P4/mmm.", "In r²SCAN, a gap as narrow as this crystal's is often half the real one, or less."]}, "run_times": {"this_property": ["Our DFT code, r²SCAN single point with density of states, 2 runs (4 atoms, 384 k-points, 2,475-point k-mesh for the density of states): 18 to 19 s each on 4 vCPUs (Intel Xeon).", "Of these, the runs added for the analysis of the shells (methods run: r²SCAN) used 72 vCPU-seconds.", "Of these, the runs added for the analysis of the band edges (methods run: r²SCAN) used 76 vCPU-seconds.", "A calculation may also rest on runs that weren't added for it."]}}